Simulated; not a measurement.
{"formula": "Sr2CuSbP", "space_group": "Cmc2_1", "property": "orbital make-up of the electronic states", "method": {"name": "r²SCAN+rVV10, with Löwdin's projections of the states", "program": "our DFT code", "known_error": "In our tests on 61 crystals, our DFT code and VASP agreed within 0.05 eV on a centre and 1 point on a share nine times in ten, but another choice of orbitals often changes a share by 10 to 60% of itself, and typically moves a centre by 0.1 eV, or by 0.3 for an early metal's d and 0.7 for a metal's p."}, "notes": ["Our DFT code projects the states on free atoms' orbitals, made orthogonal by Löwdin's method, and our own script averages over energy, so counts and shares are approximate.", "A shell's centre is the mean energy of the middle 80% of its filled states, over all its element's atoms, and its marks are the means around their 10% and 90% points. Its count includes its share of the bonds, so a formally empty shell has one too.", "Energies are from the Fermi level, and states are counted down to −12 eV, or −17 for Sb 5s, Sb 5p and P 3p. A shell may have gaps between its marks, so its centre is a mean and needn't be a level. Weight in a distant band can pull a mark far out, and the centre too.", "Densities of states are of both spins, and are converged to about 5%, except beside narrow peaks and in dips. Those at the Fermi level are averaged over about 0.1 eV, so beside a steep edge they take in its tail.", "The rest of the states lies in shells that aren't named, such as most elements' outer s, or in no orbital, as between the atoms. Most metals' empty p shells aren't projected on, so their neighbours' counts and shares take in part of that weight.", "The empty d shell of Sr is projected on for the shares, and not for the counts.", "The d shell of Sr is wide enough to take in part of the neighbours' states, so its weight at the Fermi level can be too high.", "These states are calculated without spin–orbit coupling, which would split Sb 5p."], "structure": {"cell": {"a": 4.045, "b": 17.319, "c": 7.779}, "sites": [["Sr", "4a", 0, 0.0133, 0], ["Sr", "4a", 0, 0.2595, 0.4329], ["Cu", "4a", 0, 0.3718, 0.1046], ["Sb", "4a", 0, 0.3882, 0.7762], ["P", "4a", 0, 0.1393, 0.7297]], "relaxed_in": "r²SCAN+rVV10", "starting_structure": "a calculated one from the Open Quantum Materials Database"}, "values": {"filled_shells": {"Cu 3d": {"electrons_per_atom": 9.7, "centre_eV": -2.83, "lower_mark_eV": -3.6, "upper_mark_eV": -1.6}, "Sb 5s": {"electrons_per_atom": 1.8, "centre_eV": -8.65, "lower_mark_eV": -8.9, "upper_mark_eV": -6.8}, "Sb 5p": {"electrons_per_atom": 4.5, "centre_eV": -1.62, "lower_mark_eV": -3.2, "upper_mark_eV": -0.4}, "P 3p": {"electrons_per_atom": 4.7, "centre_eV": -1.99, "lower_mark_eV": -4.1, "upper_mark_eV": -0.4}}, "states_at_the_fermi_level_per_eV_per_atom": 0.36, "mean_states_per_eV_per_atom_in_ranges_from_the_fermi_level": {"−1.5 to 0 eV": 0.82, "−0.3 to 0 eV": 0.59, "0 to 0.3 eV": 0.24, "0 to 1.5 eV": 0.17}, "shares_at_the_fermi_level_percent": {"Sb 5p": 34, "P 3p": 25, "Sr 4d": 21, "Cu 3d": 14, "Sb 5s": 1, "the rest": 5}, "states_at_the_fermi_level_per_eV_per_atom_of_its_element": {"Sr 4d": 0.19, "Cu 3d": 0.25, "Sb 5s": 0.015, "Sb 5p": 0.61, "P 3p": 0.45}}, "ground_state": {"method": "r²SCAN+rVV10", "program": "our DFT code", "energy_above_hull_meV_per_atom": 93, "magnetic_order": "none"}, "notes_on_the_results": {"notes": ["Within 1.5 eV of the Fermi level the density of states, per eV and atom and averaged over about 0.1 eV, is highest (0.95) at −1.20 eV. It stays above half of that from −1.73 to −0.12 eV, which reaches beyond those 1.5 eV. Within 1.5 eV of the Fermi level it is lowest (0.11) at +0.65 eV."]}, "run_times": {"this_property": ["Our DFT code, r²SCAN+rVV10 single point with density of states, 2 runs (10 atoms, 405 k-points, 2,601-point k-mesh for the density of states): 89 to 96 s each on 16 vCPUs (AMD EPYC).", "Of these, the runs added for the analysis of the shells (methods run: r²SCAN+rVV10) used 26 vCPU-minutes.", "Of these, the runs added for the analysis of the Fermi level (methods run: r²SCAN+rVV10) used 24 vCPU-minutes.", "A calculation may also rest on runs that weren't added for it."]}}